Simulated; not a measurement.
{"material": "amorphous SiO₂/largely crystalline HfO₂ with an oxide layer of 50% C and 50% Ta", "family": "dipole layers between amorphous silica and largely crystalline hafnia", "design": {"dopant": "Ta", "codopant": "C", "share": 50}, "added_cations_1e14_per_cm2": {"C": 3.63, "Ta": 3.63}, "method": "Learned potentials made this structure. NEP89 quenched the two films, and PET-MAD relaxed them, and then, with every mass set to 25 u, melted the middle of the stack at 5000 K, held it at 3200 K for 4.5 ps, cooled it to 1400 K in 9 ps and then to 100 K, and relaxed it. r²SCAN at 500 eV (PAW, Γ point, dipole correction) then relaxed it for up to 12 steps, towards 0.12 eV/Å. Atoms tagged 0 stayed where the potentials put them, and those tagged 2 moved as one body. The undoped stacks' and crystalline oxides' values were calculated beforehand in the DFT code, with the same PAW files. A threshold shift is the vacuum step of a blank, which is the same stack with a layer of HfO₂, less this stack's. In trials with C alone, no chain of bonds joined the silica to the hafnia in 12 of 16 cells. The shift of such a cell is that of two separate faces with the oxide between them, and not of a bonded gate stack. About half of the carbon was free CO₂.", "check_against_measurements": "This method missed its check: for six elements, differences between mean shifts were 0.32 V off, where 0.25 was allowed and predicting no change gives 0.44. That supports a large change's direction, and not its size. The other quantities are unchecked.", "limits": "There is no silicon channel, gate metal or fixed charge, and the layer was put at the interface by hand. The potentials have no explicit long-range electrostatics. PET-MAD's energies favour large dipoles more than r²SCAN's do, so it probably exaggerates differences between layers. The slab's free faces can set its gap. The melt's height is fixed by an assumed volume for each oxide, which the added thickness mostly repeats.", "note": "This is one small glass. Its step scatters from glass to glass by 0.6 to 1.2 V, depending on the layer, so only the mean of many is a prediction. A state's shares are as the DFT code divides it among the atoms, and another division would give other shares.", "zero_of_the_shifts": "The blank only adds HfO₂ to HfO₂, which should shift nothing, yet its vacuum step lies 0.26 ± 0.05 V from that of the stack with no layer, for an unknown cause. So the zero of these shifts is unsure by about that much, and those from the blank were mostly more negative than the measured ones.", "threshold_shift_of_all_cells_V": {"mean": -0.28, "standard_error": 0.088, "cells": 122, "mean_from_the_stack_with_no_layer": -0.017}, "r2SCAN": {"vacuum_step_hafnia_less_silica_eV": -0.81, "slab_gap_eV": 3.382, "highest_filled_state_shares": {"O": 0.95, "Si": 0.0, "Hf": 0.05, "Ta": 0.0, "C": 0.0}, "lowest_empty_state_shares": {"O": 0.36, "Si": 0.02, "Hf": 0.01, "Ta": 0.57, "C": 0.04}, "threshold_shift_V": -0.691, "largest_force_left_eV_per_angstrom": 0.089, "dopants": {"C": {"effective_coordination_number": 2.2, "oxygen_bond_angstrom": 1.189, "share_of_its_oxygens_on_Si": 0.0, "share_of_its_oxygens_on_Hf": 0.22}, "Ta": {"effective_coordination_number": 4.99, "oxygen_bond_angstrom": 1.942, "share_of_its_oxygens_on_Si": 0.5, "share_of_its_oxygens_on_Hf": 0.35}}, "Si_O_Si_bridges": 42, "oxygens_on_one_Si": 12, "O_O_bonds": 0}, "structure_from_the_learned_potentials": {"cell_angstrom": [10.5, 10.5, 30.0], "elements": "O Si O O O O Si O O O Si O O O Si O O Si O Si O Si O O O Si O Si Si O Si Si O O O O Si O O O O O Si O O O O O Si Si Si Si O O O O O O O O Si O O Si Si Si O O Si O Si O O Hf O Hf Hf Hf Hf O Hf O Hf Hf O O Hf O Hf O Hf O Hf O O Hf O O O Hf O Hf O O O O O O O O O O Hf O O O O O O O O O O O Hf Hf Hf O Hf O O Hf O O O O Hf O Hf O Hf O O O O Ta O C O Ta O O O Ta O O O O O O O C O O C O Ta O C O", "tags": "01010000100110100100010101110100001000111101111011010101101111101001001111221122122112121211222211111221222112212122211112221221111212111222212111111111111111111111111111", "positions_angstrom": [[2.121, 7.28, 5.165], [6.544, 8.862, 9.833], [10.264, 1.556, 7.9], [8.538, 3.538, 13.751], [2.691, 8.242, 7.654], [8.355, 8.876, 6.719], [4.831, 10.38, 6.048], [0.05, 10.174, 5.939], [6.065, 2.395, 12.776], [6.27, 8.581, 8.287], [0.687, 0.964, 6.676], [3.177, 8.848, 11.27], [1.141, 2.238, 9.973], [10.127, 7.461, 5.536], [2.335, 7.459, 11.182], [0.096, 8.623, 7.951], [5.405, 4.219, 6.314], [6.191, 5.919, 9.854], [1.073, 3.748, 7.504], [0.381, 2.865, 8.659], [3.674, 9.359, 5.47], [0.531, 1.475, 11.298], [3.021, 3.514, 5.641], [6.195, 7.422, 10.467], [0.8, 4.905, 5.181], [7.38, 4.854, 16.567], [9.941, 6.137, 13.701], [4.447, 2.248, 12.601], [0.868, 6.426, 5.748], [8.884, 5.008, 16.023], [1.425, 3.586, 5.929], [3.498, 0.993, 8.271], [4.831, 1.484, 5.574], [4.603, 10.494, 7.641], [8.047, 9.383, 10.139], [6.742, 6.724, 6.557], [9.913, 8.779, 6.489], [4.023, 2.496, 7.873], [3.262, 0.586, 9.796], [3.869, 3.459, 11.65], [9.256, 8.368, 12.189], [9.805, 2.367, 11.8], [6.857, 8.356, 6.801], [5.653, 5.13, 11.147], [3.258, 6.14, 11.291], [9.793, 3.924, 9.26], [7.724, 5.605, 9.409], [1.055, 6.288, 7.367], [4.246, 5.026, 11.932], [8.823, 4.752, 10.224], [1.317, 7.613, 8.257], [10.08, 6.958, 12.267], [0.813, 2.128, 5.526], [1.148, 7.354, 12.275], [2.126, 0.716, 7.418], [4.177, 0.72, 12.167], [3.525, 2.48, 13.914], [6.137, 9.443, 5.805], [8.131, 0.446, 12.255], [1.503, 7.348, 9.803], [4.014, 10.208, 10.938], [10.399, 10.486, 10.981], [4.304, 5.331, 13.538], [5.452, 5.758, 6.928], [8.972, 9.799, 11.411], [3.242, 7.932, 6.136], [4.287, 6.706, 6.321], [5.504, 9.924, 10.415], [4.372, 2.923, 6.33], [5.309, 5.519, 8.534], [1.907, 2.288, 13.889], [9.618, 5.816, 11.188], [5.329, 1.781, 19.438], [8.099, 5.758, 19.479], [2.507, 3.329, 22.814], [4.257, 4.743, 23.3], [3.946, 5.425, 19.48], [9.563, 3.024, 20.762], [4.256, 9.991, 23.314], [6.011, 5.855, 23.02], [6.099, 8.71, 20.687], [9.506, 3.326, 22.818], [0.756, 4.741, 23.3], [2.608, 8.567, 20.717], [0.929, 4.566, 16.153], [2.506, 0.603, 23.018], [9.321, 8.658, 20.623], [4.256, 8.617, 24.785], [5.332, 7.734, 17.542], [7.753, 3.368, 24.773], [4.416, 0.068, 18.414], [2.333, 4.341, 18.671], [9.508, 2.075, 24.402], [2.506, 8.577, 22.83], [4.253, 3.371, 24.771], [0.758, 9.989, 23.314], [0.331, 1.569, 20.672], [5.596, 1.036, 16.954], [7.201, 6.102, 17.661], [0.768, 5.435, 19.4], [4.0, 9.06, 17.22], [7.759, 4.741, 23.304], [0.756, 6.175, 24.831], [7.814, 2.16, 20.64], [4.257, 0.932, 24.83], [6.004, 3.331, 22.816], [6.004, 8.579, 22.83], [9.827, 6.89, 19.626], [7.651, 4.654, 21.093], [0.757, 0.931, 24.832], [0.76, 3.37, 24.771], [8.9, 0.024, 15.781], [2.507, 7.322, 24.409], [4.418, 4.541, 21.197], [7.762, 6.175, 24.834], [9.506, 0.598, 23.023], [6.009, 0.604, 23.02], [2.281, 6.701, 20.065], [1.122, 6.448, 17.336], [0.776, 9.329, 21.098], [7.737, 9.799, 21.219], [9.508, 5.853, 23.016], [9.505, 8.575, 22.829], [4.257, 6.176, 24.829], [6.103, 3.15, 20.727], [7.755, 9.989, 23.316], [6.007, 2.079, 24.401], [1.544, 1.372, 12.571], [2.009, 2.84, 17.076], [0.549, 4.591, 21.16], [6.079, 9.343, 18.775], [2.508, 2.08, 24.4], [4.308, 9.628, 21.155], [2.506, 5.856, 23.015], [4.102, 3.723, 16.44], [2.551, 9.975, 19.276], [0.709, 0.388, 19.185], [7.757, 0.93, 24.836], [9.508, 7.322, 24.409], [0.757, 8.617, 24.785], [6.009, 7.324, 24.411], [4.854, 7.272, 19.714], [7.752, 8.615, 24.787], [7.587, 7.369, 20.519], [2.444, 6.067, 15.56], [5.333, 2.724, 17.601], [9.511, 4.327, 19.084], [1.592, 9.366, 15.897], [0.574, 1.926, 17.984], [9.958, 4.494, 14.541], [1.603, 1.804, 15.383], [5.877, 8.677, 13.138], [9.426, 2.275, 15.809], [4.486, 5.589, 15.445], [9.616, 9.781, 19.068], [2.017, 9.031, 14.88], [6.266, 4.921, 15.412], [1.105, 9.702, 16.899], [4.282, 6.033, 17.488], [7.114, 3.369, 17.173], [5.646, 4.266, 19.039], [6.512, 7.718, 13.266], [7.161, 6.764, 13.379], [3.364, 1.746, 17.923], [1.522, 5.765, 16.382], [7.84, 3.658, 10.975], [7.959, 2.401, 12.348], [0.949, 3.634, 13.711], [9.171, 1.143, 15.809], [5.224, 7.281, 15.551]]}, "structure_after_r2SCAN": {"cell_angstrom": [10.5, 10.5, 30.0], "elements": "O Si O O O O Si O O O Si O O O Si O O Si O Si O Si O O O Si O Si Si O Si Si O O O O Si O O O O O Si O O O O O Si Si Si Si O O O O O O O O Si O O Si Si Si O O Si O Si O O Hf O Hf Hf Hf Hf O Hf O Hf Hf O O Hf O Hf O Hf O Hf O O Hf O O O Hf O Hf O O O O O O O O O O Hf O O O O O O O O O O O Hf Hf Hf O Hf O O Hf O O O O Hf O Hf O Hf O O O O Ta O C O Ta O O O Ta O O O O O O O C O O C O Ta O C O", "tags": "01010000100110100100010101110100001000111101111011010101101111101001001111221122122112121211222211111221222112212122211112221221111212111222212111111111111111111111111111", "positions_angstrom": [[2.121, 7.28, 5.165], [6.544, 8.801, 9.846], [10.264, 1.556, 7.9], [8.568, 3.356, 13.776], [2.691, 8.242, 7.654], [8.355, 8.876, 6.719], [4.831, 10.38, 6.048], [0.05, 10.174, 5.939], [6.048, 2.272, 12.756], [6.27, 8.581, 8.287], [0.687, 0.964, 6.676], [3.187, 8.75, 11.248], [1.144, 2.196, 9.954], [10.127, 7.461, 5.536], [2.333, 7.363, 11.178], [0.096, 8.623, 7.951], [5.405, 4.219, 6.314], [6.17, 5.861, 9.884], [1.073, 3.748, 7.504], [0.381, 2.865, 8.659], [3.674, 9.359, 5.47], [0.521, 1.388, 11.25], [3.021, 3.514, 5.641], [6.168, 7.37, 10.476], [0.8, 4.905, 5.181], [7.269, 4.542, 16.556], [9.938, 6.027, 13.761], [4.427, 2.139, 12.594], [0.868, 6.426, 5.748], [8.78, 4.762, 16.033], [1.425, 3.586, 5.929], [3.498, 0.993, 8.271], [4.831, 1.484, 5.574], [4.603, 10.494, 7.641], [8.057, 9.281, 10.165], [6.742, 6.724, 6.557], [9.913, 8.779, 6.489], [4.023, 2.496, 7.873], [3.274, 0.529, 9.786], [3.864, 3.34, 11.622], [9.291, 8.267, 12.216], [9.781, 2.269, 11.736], [6.857, 8.356, 6.801], [5.625, 5.061, 11.166], [3.241, 6.033, 11.276], [9.782, 3.896, 9.27], [7.707, 5.54, 9.463], [1.055, 6.288, 7.367], [4.211, 4.91, 11.939], [8.8, 4.671, 10.27], [1.317, 7.613, 8.257], [10.094, 6.844, 12.32], [0.813, 2.128, 5.526], [1.162, 7.234, 12.286], [2.126, 0.716, 7.418], [4.141, 0.609, 12.178], [3.49, 2.371, 13.901], [6.137, 9.443, 5.805], [8.177, 0.324, 12.297], [1.494, 7.307, 9.798], [4.005, 10.125, 10.926], [10.407, 10.386, 10.943], [4.215, 5.145, 13.552], [5.452, 5.758, 6.928], [9.0, 9.691, 11.429], [3.242, 7.932, 6.136], [4.287, 6.706, 6.321], [5.513, 9.869, 10.434], [4.372, 2.923, 6.33], [5.309, 5.519, 8.534], [1.875, 2.132, 13.874], [9.61, 5.71, 11.247], [5.083, 1.424, 19.519], [7.888, 5.241, 19.538], [2.321, 2.796, 22.925], [4.072, 4.211, 23.411], [3.804, 4.99, 19.547], [9.332, 2.55, 20.862], [4.071, 9.458, 23.424], [5.826, 5.323, 23.131], [5.918, 8.222, 20.805], [9.32, 2.793, 22.929], [0.571, 4.208, 23.411], [2.423, 8.109, 20.82], [0.811, 4.236, 16.25], [2.321, 0.071, 23.128], [9.141, 8.136, 20.714], [4.07, 8.084, 24.896], [5.187, 7.343, 17.648], [7.567, 2.835, 24.884], [4.263, -0.318, 18.496], [2.184, 3.89, 18.735], [9.322, 1.542, 24.513], [2.32, 8.044, 22.941], [4.068, 2.839, 24.882], [0.572, 9.456, 23.424], [0.09, 1.098, 20.69], [5.584, 0.64, 17.099], [7.064, 5.736, 17.699], [0.598, 4.948, 19.533], [3.851, 8.67, 17.31], [7.573, 4.208, 23.414], [0.571, 5.642, 24.942], [7.596, 1.668, 20.709], [4.072, 0.4, 24.941], [5.818, 2.798, 22.927], [5.819, 8.046, 22.941], [9.635, 6.366, 19.731], [7.506, 4.159, 21.203], [0.572, 0.398, 24.943], [0.574, 2.837, 24.882], [8.88, -0.176, 15.984], [2.322, 6.789, 24.52], [4.236, 4.079, 21.266], [7.577, 5.642, 24.945], [9.321, 0.065, 23.133], [5.823, 0.071, 23.131], [2.117, 6.225, 20.18], [1.093, 6.08, 17.474], [0.591, 8.847, 21.19], [7.566, 9.277, 21.327], [9.323, 5.321, 23.127], [9.32, 8.042, 22.94], [4.071, 5.644, 24.94], [5.917, 2.705, 20.836], [7.57, 9.456, 23.426], [5.822, 1.546, 24.512], [1.524, 1.269, 12.524], [1.862, 2.438, 17.136], [0.375, 4.088, 21.263], [5.881, 8.935, 18.917], [2.322, 1.547, 24.51], [4.123, 9.128, 21.288], [2.32, 5.323, 23.126], [4.079, 3.373, 16.474], [2.397, 9.568, 19.396], [0.514, -0.114, 19.25], [7.572, 0.397, 24.946], [9.323, 6.789, 24.52], [0.572, 8.084, 24.896], [5.823, 6.792, 24.522], [4.675, 6.824, 19.798], [7.567, 8.083, 24.898], [7.384, 6.87, 20.55], [2.331, 5.726, 15.624], [5.248, 2.338, 17.66], [9.343, 3.832, 19.168], [1.463, 9.029, 15.949], [0.498, 1.386, 17.977], [9.951, 4.359, 14.588], [1.551, 1.559, 15.33], [5.962, 8.652, 13.286], [9.384, 2.084, 15.875], [4.389, 5.24, 15.491], [9.447, 9.234, 19.147], [1.905, 8.812, 14.905], [6.19, 4.63, 15.369], [0.959, 9.238, 16.98], [4.157, 5.63, 17.55], [6.989, 3.052, 17.148], [5.605, 3.881, 19.137], [6.528, 7.642, 13.365], [7.114, 6.641, 13.423], [3.288, 1.339, 17.826], [1.442, 5.427, 16.488], [7.823, 3.574, 11.011], [7.956, 2.283, 12.358], [0.918, 3.485, 13.732], [9.141, 0.949, 15.945], [5.12, 6.935, 15.651]]}, "run_times": ["melt and quench of 2 cells with the learned potential PET-MAD, 64 runs (170 atoms): 2,721 to 7,234 s each on 4 vCPUs (AMD EPYC, Intel Xeon).", "r²SCAN relaxation, 125 runs (170 atoms): 143 to 1,451 s each on 16 vCPUs (AMD EPYC, Intel Xeon).", "HSE06 single point, 4 runs (170 atoms): 526 to 774 s each on 16 vCPUs (AMD EPYC, Intel Xeon)."]}